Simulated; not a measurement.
{"formula": "RbKPb2Sb2", "space_group": "P3m1", "property": "refractive index and optical absorption", "method": {"name": "r²SCAN+rVV10 by independent particles, moved to HSE06's gap, without excitons, local fields, phonons or spin–orbit coupling", "program": "dft", "known_error": "In our test on PbTe, whose gap spin–orbit coupling nearly closes, this method falsely made it a solar cell of 28% efficiency."}, "notes": ["The onsets share the error of HSE06's gap. In our tests on 56 compounds of Tl, Pb or Bi, HSE06 without spin–orbit coupling missed the measured gap by 0.5 eV on average, and was usually too wide.", "Coordinates of k are in the reciprocal axes of the conventional cell.", "The remaining notes are on the crystal's structure and ground state.", "The ground state's two gaps alone don't show whether spin–orbit coupling has inverted the bands.", "Without spin–orbit coupling, the gap in r²SCAN+rVV10 of a compound of Pb, Bi or Po can be far wider than the real one, as it is in PbTe and Bi₂Te₃.", "With spin–orbit coupling a gap in r²SCAN+rVV10 is usually too narrow, unless the bands are inverted, so it needn't be nearer the real one than the gap without."], "caution": "Some of these results are doubtful; see the notes after them.", "values": {"refractive_index_at_long_wavelengths": 3.46, "electronic_permittivity": 12.0, "refractive_index_at_589_nm": 4.03, "refractive_index_at_589_nm_by_polarisation": {"across c": 4.51, "along c": 2.84}, "birefringence_at_long_wavelengths": 0.572, "birefringence_at_589_nm": 1.667, "abbe_number": null, "onset_of_direct_absorption_at_1_per_μm_eV": 0.82, "onset_above_band_gap_eV": 0.18, "onset_of_direct_absorption_at_10_per_μm_eV": 1.51, "direct_absorption_at_589_nm_per_μm": 36, "efficiency_of_an_ideal_solar_cell_0.5_μm_thick_by_direct_absorption_percent": 17.7}, "structure": {"cell": {"a": 4.553, "c": 12.855}, "sites": [["Rb", "1a", 0, 0, 0], ["K", "1b", "1/3", "2/3", 0.5007], ["Pb", "1c", "2/3", "1/3", 0.2122], ["Pb", "1c", "2/3", "1/3", 0.6982], ["Sb", "1a", 0, 0, 0.3245], ["Sb", "1b", "1/3", "2/3", 0.8102]], "relaxed_in": "r²SCAN+rVV10", "starting_structure": "a calculated one from the Open Quantum Materials Database"}, "ground_state": {"method": "r²SCAN+rVV10", "program": "dft", "energy_above_hull_meV_per_atom": 1, "magnetic_order": "none"}, "notes_on_the_results": {"notes": ["Spin–orbit coupling takes much of HSE06's gap, so this spectrum, which lacks it, may be far from the real one.", "Every transition is moved up by 0.11 eV, which makes the least direct gap 0.82 eV, as in HSE06. The band gap in HSE06 is 0.64 eV, and without phonons nothing is absorbed between the two.", "The transition across r²SCAN+rVV10's least direct gap, at a point near k = (0.05, 0, 0), is allowed: its Kane energy 2|p|²/m is 2.17 eV, as a mean over polarisations (2.0 across c and 2.6 along c).", "Up to 8 eV, the mean ε₂, smoothed by 0.1 eV, has peaks of 13 at 2.2 eV, 17 at 3.3 eV and 2.0 at 6.9 eV.", "Light of 589 nm lies above the direct gap, so the index there is the real part of a complex one, which we haven't tested and which can change fast with the wavelength. The mean index doesn't rise from 656 nm to 486, where it is 4.19 and 3.39, so it has no Abbe number.", "Sunlight (AM1.5G) offers 61.1 mA/cm² above the band gap of 0.64 eV, of which a film 500 nm thick on a mirror, with no reflection at its front, absorbs 52.6 by direct transitions. With only the radiative loss of a perfect absorber with that gap, a film's efficiency would be 17.7%.", "Spin–orbit coupling, which is left out, narrows the least direct gap by 0.52 eV, and may move the onsets by as much. A solar cell's efficiency could be far from this one.", "Spin–orbit coupling may invert these bands, which would make this spectrum's edge false."]}, "run_times": {"this_property": ["HSE06 single point with band energies (6 atoms, 72 k-points, bands at 3 k-points): 32 s on 16 vCPUs (Intel Xeon).", "r²SCAN+rVV10 single point with independent-particle optics (6 atoms, 144 k-points, 78 bands, k·p interpolation between the k-points): 47 s on 4 vCPUs (Intel Xeon).", "r²SCAN+rVV10 single point with independent-particle optics (6 atoms, 144 k-points, 1 k-point for the optics, 12 empty bands): 31 s on 4 vCPUs (Intel Xeon).", "Together these used 14 vCPU-minutes."]}}